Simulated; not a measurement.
{"material": "amorphous SiO₂/largely crystalline HfO₂ with an oxide layer of 75% Ge and 25% Y", "family": "dipole layers between amorphous silica and largely crystalline hafnia", "design": {"dopant": "Ge", "codopant": "Y", "share": 25}, "added_cations_1e14_per_cm2": {"Ge": 5.44, "Y": 1.81}, "method": "Learned potentials made this structure. NEP89 quenched the two films, and PET-MAD relaxed them, and then, with every mass set to 25 u, melted the middle of the stack at 5000 K, held it at 3200 K for 4.5 ps, cooled it to 1400 K in 9 ps and then to 100 K, and relaxed it. r²SCAN at 500 eV (PAW, Γ point, dipole correction) then relaxed it for up to 12 steps, towards 0.12 eV/Å. Atoms tagged 0 stayed where the potentials put them, and those tagged 2 moved as one body. The undoped stacks' and crystalline oxides' values were calculated beforehand in the DFT code, with the same PAW files. A threshold shift is the vacuum step of a blank, which is the same stack with a layer of HfO₂, less this stack's.", "check_against_measurements": "This method missed its check: for six elements, differences between mean shifts were 0.32 V off, where 0.25 was allowed and predicting no change gives 0.44. That supports a large change's direction, and not its size. The other quantities are unchecked. No measured shift was compared for Ge. Measured with Y alone, in other stacks: −0.14 V for 0.1 nm of its oxide, and −0.22 V for 0.7 nm (Zheng et al., IEEE Transactions on Electron Devices, 2022).", "limits": "There is no silicon channel, gate metal or fixed charge, and the layer was put at the interface by hand. The potentials have no explicit long-range electrostatics. PET-MAD's energies favour large dipoles more than r²SCAN's do, so it probably exaggerates differences between layers. The slab's free faces can set its gap. The melt's height is fixed by an assumed volume for each oxide, which the added thickness mostly repeats.", "note": "This is one small glass. Its step scatters from glass to glass by 0.6 to 1.2 V, depending on the layer, so only the mean of many is a prediction. A state's shares are as the DFT code divides it among the atoms, and another division would give other shares.", "zero_of_the_shifts": "The blank only adds HfO₂ to HfO₂, which should shift nothing, yet its vacuum step lies 0.26 ± 0.05 V from that of the stack with no layer, for an unknown cause. So the zero of these shifts is unsure by about that much, and those from the blank were mostly more negative than the measured ones. This layer's mean shift is negative from the blank and positive from the stack with no layer, so the calculation doesn't show which way it moves a threshold.", "threshold_shift_of_all_cells_V": {"mean": -0.084, "standard_error": 0.071, "cells": 126, "mean_from_the_stack_with_no_layer": 0.177}, "r2SCAN": {"vacuum_step_hafnia_less_silica_eV": -0.84, "slab_gap_eV": 3.95, "highest_filled_state_shares": {"O": 0.96, "Si": 0.0, "Hf": 0.02, "Ge": 0.02, "Y": 0.0}, "lowest_empty_state_shares": {"O": 0.6, "Si": 0.02, "Hf": 0.14, "Ge": 0.22, "Y": 0.02}, "threshold_shift_V": -0.575, "largest_force_left_eV_per_angstrom": 0.083, "dopants": {"Ge": {"effective_coordination_number": 4.16, "oxygen_bond_angstrom": 1.778, "share_of_its_oxygens_on_Si": 0.14, "share_of_its_oxygens_on_Hf": 0.68}, "Y": {"effective_coordination_number": 4.52, "oxygen_bond_angstrom": 2.215, "share_of_its_oxygens_on_Si": 0.6, "share_of_its_oxygens_on_Hf": 0.3}}, "Si_O_Si_bridges": 45, "oxygens_on_one_Si": 6, "O_O_bonds": 0}, "structure_from_the_learned_potentials": {"cell_angstrom": [10.5, 10.5, 29.0], "elements": "O O O O O Si Si O Si Si Si O Si Si O O O Si O Si Si O O Si Si Si O O O O O Si O O O O O O O O Si O O O Si O O O O O O O O Si O O O Si Si O Si Si Si O Si O Si O O O O O Hf O O O Hf O Hf O O O O O O O Hf O O O Hf Hf O O O O Hf O O O O O O Hf Hf O Hf O Hf O O Hf O O Hf Hf O O Hf O Hf O Hf O Hf O Hf O O Hf O Hf O O Hf O O O O O O O Hf Hf O Ge O Ge O O O O Y Ge Ge O Ge O Ge O Y O O O O O O", "tags": "10101100000011110010110100110001001100111010000101011100101101001011011021122222121211221221222121211111111222211122211221121112221212122121121111111111111111111111111", "positions_angstrom": [[10.171, 7.322, 10.567], [6.463, 9.793, 5.163], [8.334, 5.013, 15.044], [7.145, 3.904, 5.544], [5.229, 5.58, 11.971], [9.315, 0.785, 8.905], [5.062, 9.721, 6.001], [4.737, 3.018, 6.087], [2.286, 0.317, 6.08], [1.471, 7.931, 7.349], [6.609, 5.971, 8.436], [3.157, 4.156, 7.817], [2.031, 5.748, 13.083], [0.296, 5.774, 10.724], [1.379, 8.188, 8.92], [2.961, 4.495, 12.606], [5.326, 6.929, 8.061], [5.747, 4.28, 6.278], [2.65, 7.092, 12.37], [3.699, 2.698, 7.276], [0.404, 8.744, 10.042], [4.796, 3.255, 10.999], [3.79, 0.089, 5.444], [4.537, 4.197, 12.311], [8.681, 3.822, 6.111], [6.807, 9.943, 8.43], [9.92, 9.929, 9.588], [5.943, 0.024, 12.075], [4.597, 8.189, 5.891], [6.177, 4.528, 7.829], [0.676, 4.201, 8.455], [3.958, 2.232, 10.054], [8.748, 3.639, 7.731], [8.982, 10.395, 5.224], [0.499, 5.682, 12.343], [6.893, 6.057, 10.039], [1.889, 9.407, 6.792], [8.011, 6.479, 7.715], [9.742, 2.171, 9.649], [7.69, 0.771, 8.846], [2.123, 4.256, 9.086], [4.516, 2.015, 8.495], [5.331, 3.647, 13.616], [9.978, 0.842, 7.44], [9.97, 1.032, 5.824], [5.452, 10.163, 7.54], [8.366, 7.775, 5.401], [2.479, 2.937, 9.947], [2.732, 6.909, 7.097], [1.253, 9.218, 11.309], [0.962, 0.732, 5.216], [9.0, 4.661, 17.969], [3.812, 0.867, 10.883], [2.178, 8.631, 12.545], [9.45, 2.54, 5.464], [2.49, 1.681, 6.954], [5.988, 7.947, 11.821], [7.912, 9.303, 5.742], [6.77, 9.303, 11.423], [6.551, 9.204, 9.799], [9.066, 6.73, 6.455], [6.484, 6.449, 11.578], [4.341, 6.862, 6.752], [4.889, 5.607, 5.847], [4.37, 0.309, 12.321], [9.337, 5.275, 5.774], [9.76, 3.663, 9.006], [8.295, 9.265, 11.894], [0.046, 7.358, 6.786], [1.798, 5.541, 10.071], [9.613, 4.763, 10.225], [7.828, 9.237, 7.375], [9.592, 9.386, 22.297], [3.873, 7.098, 17.847], [1.381, 2.583, 19.977], [0.204, 0.636, 22.018], [6.923, 7.636, 23.388], [5.772, 2.386, 23.828], [4.332, 2.384, 22.308], [2.964, 9.377, 23.77], [2.911, 1.572, 17.859], [0.519, 5.886, 23.833], [3.035, 3.255, 15.165], [5.772, 5.889, 23.828], [5.825, 6.834, 15.012], [6.324, 0.89, 19.027], [6.924, 4.136, 23.393], [2.962, 5.881, 23.781], [1.26, 7.52, 17.978], [0.205, 4.134, 22.021], [9.589, 2.386, 22.3], [2.791, 7.65, 19.492], [2.926, 0.634, 21.822], [5.452, 4.134, 22.012], [2.963, 2.376, 23.786], [4.079, 5.856, 20.162], [9.59, 5.886, 22.296], [8.247, 9.633, 17.856], [0.52, 2.383, 23.837], [8.895, 2.374, 20.125], [0.34, 2.429, 16.021], [1.66, 9.575, 19.378], [6.714, 9.336, 15.64], [5.021, 2.21, 18.164], [2.029, 3.016, 16.771], [6.19, 7.825, 18.343], [0.086, 5.905, 18.613], [5.453, 7.632, 22.002], [4.335, 5.882, 22.307], [2.929, 7.622, 21.822], [8.211, 2.39, 23.765], [7.854, 7.653, 19.666], [1.34, 4.472, 17.943], [4.008, 2.283, 20.123], [1.672, 7.631, 23.407], [1.67, 4.131, 23.413], [8.18, 4.136, 21.808], [8.896, 0.428, 15.33], [5.325, 5.7, 18.482], [8.179, 0.64, 21.808], [6.92, 0.637, 23.391], [4.737, 9.984, 17.587], [2.393, 0.968, 19.775], [8.211, 9.387, 23.758], [2.618, 4.201, 19.74], [5.339, 2.202, 16.203], [10.402, 9.184, 18.284], [2.927, 4.124, 21.829], [0.521, 9.384, 23.835], [4.336, 9.382, 22.299], [9.273, 7.413, 18.263], [1.672, 0.632, 23.409], [1.036, 8.635, 13.706], [0.208, 7.637, 22.013], [8.001, 4.162, 19.758], [5.772, 9.386, 23.821], [8.212, 5.89, 23.76], [9.435, 9.372, 20.156], [8.182, 7.634, 21.806], [3.89, 4.075, 18.106], [6.276, 3.579, 19.008], [5.45, 0.636, 22.006], [8.241, 0.517, 19.591], [5.133, 8.364, 16.302], [1.745, 5.924, 14.634], [8.416, 9.351, 16.013], [6.902, 9.378, 20.224], [4.546, 2.529, 14.71], [4.168, 1.23, 13.612], [9.373, 5.789, 20.232], [6.445, 5.112, 16.935], [9.992, 0.828, 18.145], [1.675, 7.802, 15.693], [7.403, 6.442, 14.532], [9.478, 1.522, 16.552], [10.293, 9.026, 16.3], [5.588, 9.576, 19.036], [1.575, 5.99, 20.003], [7.918, 4.293, 16.584], [3.501, 8.682, 15.378], [9.579, 7.94, 12.856], [4.17, 9.253, 20.116], [6.844, 5.914, 19.859], [8.05, 2.56, 16.753], [3.501, 9.497, 12.614], [7.727, 6.298, 12.7], [8.619, 7.757, 14.831]]}, "structure_after_r2SCAN": {"cell_angstrom": [10.5, 10.5, 29.0], "elements": "O O O O O Si Si O Si Si Si O Si Si O O O Si O Si Si O O Si Si Si O O O O O Si O O O O O O O O Si O O O Si O O O O O O O O Si O O O Si Si O Si Si Si O Si O Si O O O O O Hf O O O Hf O Hf O O O O O O O Hf O O O Hf Hf O O O O Hf O O O O O O Hf Hf O Hf O Hf O O Hf O O Hf Hf O O Hf O Hf O Hf O Hf O Hf O O Hf O Hf O O Hf O O O O O O O Hf Hf O Ge O Ge O O O O Y Ge Ge O Ge O Ge O Y O O O O O O", "tags": "10101100000011110010110100110001001100111010000101011100101101001011011021122222121211221221222121211111111222211122211221121112221212122121121111111111111111111111111", "positions_angstrom": [[10.094, 7.243, 10.502], [6.463, 9.793, 5.163], [8.196, 4.631, 15.031], [7.145, 3.904, 5.544], [5.188, 5.398, 11.954], [9.321, 0.757, 8.911], [5.062, 9.721, 6.001], [4.737, 3.018, 6.087], [2.286, 0.317, 6.08], [1.471, 7.931, 7.349], [6.609, 5.971, 8.436], [3.157, 4.156, 7.817], [1.947, 5.563, 13.065], [0.251, 5.722, 10.69], [1.355, 8.186, 8.926], [2.887, 4.333, 12.556], [5.326, 6.929, 8.061], [5.747, 4.28, 6.278], [2.605, 6.927, 12.437], [3.699, 2.698, 7.276], [0.348, 8.675, 10.059], [4.767, 3.057, 11.065], [3.79, 0.089, 5.444], [4.475, 4.034, 12.342], [8.681, 3.822, 6.111], [6.807, 9.943, 8.43], [9.905, 9.899, 9.607], [5.837, -0.132, 12.052], [4.597, 8.189, 5.891], [6.177, 4.528, 7.829], [0.676, 4.201, 8.455], [3.918, 2.133, 10.042], [8.748, 3.639, 7.731], [8.982, 10.395, 5.224], [0.425, 5.6, 12.304], [6.876, 5.971, 10.029], [1.889, 9.407, 6.792], [8.011, 6.479, 7.715], [9.769, 2.14, 9.64], [7.693, 0.76, 8.855], [2.124, 4.235, 9.089], [4.516, 2.015, 8.495], [5.197, 3.502, 13.699], [9.978, 0.842, 7.44], [9.97, 1.032, 5.824], [5.452, 10.163, 7.54], [8.366, 7.775, 5.401], [2.468, 2.897, 9.927], [2.732, 6.909, 7.097], [1.125, 9.037, 11.405], [0.962, 0.732, 5.216], [8.739, 4.095, 17.918], [3.739, 0.706, 10.759], [2.1, 8.454, 12.624], [9.45, 2.54, 5.464], [2.49, 1.681, 6.954], [5.927, 7.794, 11.768], [7.912, 9.303, 5.742], [6.699, 9.167, 11.408], [6.541, 9.159, 9.776], [9.066, 6.73, 6.455], [6.428, 6.292, 11.565], [4.341, 6.862, 6.752], [4.889, 5.607, 5.847], [4.255, 0.157, 12.223], [9.337, 5.275, 5.774], [9.763, 3.628, 8.994], [8.214, 9.114, 11.904], [0.046, 7.358, 6.786], [1.778, 5.516, 10.075], [9.574, 4.707, 10.208], [7.828, 9.237, 7.375], [9.354, 8.763, 22.261], [3.644, 6.539, 17.797], [1.172, 1.949, 19.998], [-0.033, 0.013, 21.982], [6.685, 7.012, 23.352], [5.534, 1.763, 23.792], [4.095, 1.761, 22.272], [2.726, 8.754, 23.734], [2.686, 0.982, 17.81], [0.282, 5.263, 23.798], [2.831, 2.963, 15.145], [5.535, 5.266, 23.792], [5.713, 6.402, 14.964], [6.126, 0.31, 19.03], [6.686, 3.513, 23.358], [2.725, 5.258, 23.746], [1.038, 6.924, 17.975], [-0.033, 3.511, 21.985], [9.351, 1.763, 22.264], [2.565, 7.03, 19.466], [2.689, 0.011, 21.787], [5.214, 3.511, 21.976], [2.726, 1.753, 23.75], [3.841, 5.237, 20.108], [9.353, 5.263, 22.26], [8.029, 9.06, 17.833], [0.282, 1.76, 23.801], [8.659, 1.783, 20.089], [0.22, 1.841, 15.965], [1.442, 8.97, 19.363], [6.519, 8.91, 15.63], [4.808, 1.574, 18.107], [1.881, 2.479, 16.744], [5.966, 7.261, 18.297], [-0.145, 5.309, 18.58], [5.216, 7.009, 21.966], [4.097, 5.259, 22.271], [2.692, 6.999, 21.786], [7.973, 1.767, 23.73], [7.625, 7.043, 19.64], [1.069, 3.818, 17.96], [3.806, 1.662, 20.073], [1.434, 7.008, 23.371], [1.432, 3.508, 23.377], [7.942, 3.513, 21.773], [8.756, -0.105, 15.276], [5.075, 5.094, 18.409], [7.942, 0.017, 21.772], [6.683, 0.014, 23.355], [4.546, 9.492, 17.589], [2.191, 0.362, 19.735], [7.973, 8.764, 23.722], [2.372, 3.584, 19.72], [5.096, 1.747, 16.136], [10.188, 8.604, 18.282], [2.69, 3.501, 21.793], [0.283, 8.761, 23.799], [4.099, 8.759, 22.264], [9.048, 6.831, 18.236], [1.434, 0.009, 23.373], [0.959, 8.412, 13.781], [-0.03, 7.014, 21.977], [7.758, 3.557, 19.71], [5.534, 8.763, 23.785], [7.974, 5.267, 23.724], [9.202, 8.769, 20.129], [7.944, 7.011, 21.77], [3.635, 3.457, 18.066], [6.059, 2.978, 18.897], [5.212, 0.013, 21.97], [8.024, -0.071, 19.569], [4.978, 7.886, 16.258], [1.608, 5.621, 14.609], [8.226, 8.871, 16.01], [6.685, 8.77, 20.212], [4.363, 2.308, 14.681], [3.983, 1.151, 13.438], [9.132, 5.173, 20.188], [6.183, 4.552, 16.838], [9.749, 0.285, 18.103], [1.55, 7.413, 15.744], [7.302, 6.06, 14.483], [9.315, 1.007, 16.498], [10.14, 8.533, 16.319], [5.382, 8.979, 19.025], [1.335, 5.372, 19.979], [7.691, 3.789, 16.495], [3.376, 8.26, 15.316], [9.504, 7.809, 12.888], [3.95, 8.63, 20.076], [6.599, 5.309, 19.774], [7.875, 2.053, 16.548], [3.402, 9.351, 12.568], [7.66, 6.084, 12.668], [8.483, 7.388, 14.804]]}, "run_times": ["melt and quench of 2 cells with the learned potential PET-MAD, 64 runs (167 atoms): 2,322 to 6,673 s each on 4 vCPUs (AMD EPYC, Intel Xeon).", "r²SCAN relaxation, 127 runs (167 atoms): 107 to 737 s each on 16 vCPUs (AMD EPYC, Intel Xeon).", "HSE06 single point, 4 runs (167 atoms): 471 to 529 s each on 16 vCPUs (AMD EPYC)."]}